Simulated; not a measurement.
{"formula": "Sb2Te3", "space_group": "R-3m", "property": "the optical frequencies, with the atoms that move in each", "method": {"name": "lattice dynamics at Γ, starting from the crystal as relaxed in optB86b-vdW", "program": "VASP 6.6.1", "run_in": "optB86b-vdW", "as_run": ["VASP calculated the vibrations at Γ from displacements in optB86b-vdW, for the relaxed crystal."], "in_general": "The harmonic frequencies at the zone centre of the primitive cell are calculated in the ground state's own method and magnetic order, for a metal or an insulator. They leave out the longitudinal shift, anharmonicity and the rest of the zone, so they can't show that a crystal is stable. Against 15 or more crystals' measurements, r²SCAN's and HSE06's highest frequency was typically 2 or 3% off, more if soft. Our DFT code gives the force constants, or VASP the forces on displaced atoms, from which our own scripts take them. The scripts impose the crystal's symmetry and the acoustic sum rule, and find the modes."}, "notes": ["VASP calculated the vibrations at Γ from displacements in optB86b-vdW, for the relaxed crystal."], "structure": {"cell": {"a": 4.312, "c": 30.369}, "sites": [["Sb", "6c", 0, 0, 0.3986], ["Te", "3a", 0, 0, 0], ["Te", "6c", 0, 0, 0.2116]], "relaxed_in": "optB86b-vdW", "starting_structure": "a measured one from the Crystallography Open Database"}, "values": {"lowest_optical_vibration_at_Γ_in_cm⁻¹": 48, "highest_vibration_at_Γ_without_the_longitudinal_shift_in_cm⁻¹": 163}, "notes_on_the_results": {"notes": ["Optical vibrations at Γ in cm⁻¹, each with the element that has the largest share of its kinetic energy: 48 (×2, 57% Sb), 66 (×2, 60% Sb), 68 (65% Te), 98 (×2, 99% Te), 105 (97% Te), 114 (×2, 57% Te), 145 (58% Sb), 163 (65% Sb).", "Each element's frequency in cm⁻¹, if one of its atoms moved in every primitive cell, all in step, with the other atoms held, as a root mean square over sites and directions: Sb 92 and Te 89. The root mean square of all the frequencies at Γ, with the three acoustic ones as zero, is 90 cm⁻¹."]}, "run_times": {"this_calculation": ["VASP, optB86b-vdW forces in one displaced cell for Γ phonons, 5 runs (5 atoms, 675 k-points): 3.4 to 4.8 min each on 16 vCPUs, summing to 19 min."]}}